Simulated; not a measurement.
{"material": "amorphous Hf₀.₆Ta₀.₄O₂.₂ on GaN", "family": "amorphous insulators on GaN and silicon carbide", "design": {"channel": "GaN", "host": "Hf", "guest": "Ta", "share": 0.4, "nitrogen": 0}, "what": "one cell of amorphous Hf₀.₆Ta₀.₄O₂.₂", "formula": "Hf18Ta12O66", "method": "Quenched from the melt with the learned potential PET-MAD, which also gave the vibrations, and relaxed with its cell in r²SCAN (our DFT code). The gap with vibrations is from one snapshot, so its difference from the gap at rest is noisy. A gap is at Γ. It passes over one filled level for every 20 anions, and up to as many empty ones that are spread over fewer than ten atoms. The optical permittivity is from r²SCAN in VASP.", "check_against_measurements": {"summary": "Barriers for holes were compared with 18 photoemission values from three groups, mostly of simple oxides on GaN. A change of insulator within one group's values was 0.63 eV off, against 1.03 eV for predicting no change, but among the metal oxides alone it was hardly better than predicting no change. Barriers for electrons failed the same check (1.6 eV off, no better than no change), and oxynitrides, the interface's own dipole and the other properties are unchecked.", "properties": {"barrier for holes": {"bar": "missed, with an error in a change of 0.63 eV, where 0.5 was allowed and predicting no change gives 1.03", "least_change_taken_as_resolved": "0.65 eV"}}, "failed": {"barrier for electrons": "an error in a change of 1.63 eV, against a bar of 0.50 and 1.60 for predicting no change"}}, "known_limit": "Against 12 measured cases on GaN and SiC, ten of this method's conduction edges were within about 0.8 eV, as often high as low. MgO's was about 3 eV too low, and that of an oxide of Al and Ti 1.5 eV too high. So a change in the barrier for electrons between insulators was no better than predicting none.", "caveats": ["By our own rule, a cell is partly crystallised if its cations' strongest Bragg peak is over half a perfect crystal's. Glassy ones have 0.15 to 0.4 of it, and some lie between.", "The hybrid's gaps of these glasses can miss those of real films by about 2 eV either way. Silica's is 9.9 eV against a measured 8.9 (Afanas'ev and Stesmans, 2000), and MgO's barriers on GaN are 2.3 eV for holes and 0.1 for electrons, against a measured 1.2 and 2.8 (Supardan and colleagues, 2019)."], "quench_ps": 13.8, "partly_crystallised": false, "density_g_cm3": 7.713, "optical_permittivity_zz": 3.828, "gap_ev": {"r2scan": 4.073, "hse06": 5.112, "dielectric_dependent_pbe0": 5.98, "dielectric_dependent_pbe0_with_vibrations": 5.842}, "cations": {"Hf": {"anions_around": 6.111, "median_bond_angstrom": 2.093}, "Ta": {"anions_around": 5.583, "median_bond_angstrom": 1.954}}, "largest_force_left_ev_angstrom": 0.067, "structure_from_learned_potential": {"lattice_angstrom": [[11.167, 0.0, 0.0], [0.0, 11.167, 0.0], [0.0, 0.0, 11.167]], "sites_fractional": [["O", 0.2713, 0.1714, 0.23], ["O", 0.6905, 0.0321, 0.9186], ["Hf", 0.2231, 0.9312, 0.501], ["Hf", 0.0414, 0.6316, 0.5528], ["O", 0.5707, 0.7647, 0.2914], ["O", 0.0088, 0.6016, 0.3726], ["O", 0.1953, 0.9182, 0.6917], ["O", 0.4979, 0.1122, 0.0722], ["Ta", 0.4754, 0.7672, 0.4485], ["Hf", 0.368, 0.0173, 0.2179], ["O", 0.5501, 0.9201, 0.4819], ["Ta", 0.0418, 0.9781, 0.2346], ["O", 0.7891, 0.6299, 0.3089], ["Hf", 0.9011, 0.5857, 0.7887], ["O", 0.6757, 0.2269, 0.3967], ["O", 0.4346, 0.1221, 0.7862], ["Hf", 0.2545, 0.7873, 0.0532], ["O", 0.672, 0.4647, 0.4401], ["O", 0.7458, 0.7269, 0.1068], ["O", 0.17, 0.6771, 0.1661], ["Ta", 0.0859, 0.2535, 0.874], ["O", 0.0482, 0.417, 0.8047], ["O", 0.9531, 0.2587, 0.9975], ["Hf", 0.2627, 0.7472, 0.7079], ["Ta", 0.6308, 0.0622, 0.4594], ["O", 0.3353, 0.9096, 0.3542], ["Hf", 0.6598, 0.4203, 0.8042], ["O", 0.2209, 0.4541, 0.3094], ["O", 0.3724, 0.4018, 0.1199], ["O", 0.1466, 0.0914, 0.8844], ["O", 0.9516, 0.5701, 0.1268], ["O", 0.0812, 0.9635, 0.3911], ["Hf", 0.5472, 0.7431, 0.1001], ["Ta", 0.8292, 0.8749, 0.6191], ["Ta", 0.3085, 0.4889, 0.4657], ["O", 0.2937, 0.4917, 0.8601], ["O", 0.9598, 0.9558, 0.6779], ["Hf", 0.5503, 0.1597, 0.9074], ["O", 0.3586, 0.82, 0.5638], ["O", 0.4365, 0.3864, 0.4057], ["Ta", 0.5764, 0.3318, 0.4839], ["Ta", 0.2381, 0.321, 0.167], ["Hf", 0.3512, 0.1943, 0.6476], ["Ta", 0.0785, 0.5536, 0.2293], ["O", 0.3745, 0.6302, 0.4016], ["O", 0.7171, 0.2409, 0.8501], ["O", 0.7289, 0.0001, 0.3253], ["O", 0.6633, 0.9099, 0.1184], ["O", 0.1449, 0.765, 0.5264], ["O", 0.9071, 0.3713, 0.3433], ["O", 0.1105, 0.6153, 0.7291], ["O", 0.3124, 0.585, 0.626], ["O", 0.5071, 0.1706, 0.54], ["O", 0.2574, 0.1007, 0.5409], ["Ta", 0.8315, 0.5027, 0.4102], ["Hf", 0.7778, 0.5488, 0.0712], ["O", 0.1937, 0.2844, 0.0087], ["O", 0.5143, 0.0759, 0.3005], ["Ta", 0.2106, 0.4576, 0.7213], ["O", 0.3845, 0.6624, 0.04], ["O", 0.9916, 0.1337, 0.2212], ["O", 0.8189, 0.8201, 0.4595], ["O", 0.9489, 0.1718, 0.7965], ["O", 0.531, 0.5462, 0.8259], ["O", 0.5653, 0.6955, 0.566], ["O", 0.1828, 0.9407, 0.1436], ["O", 0.7833, 0.1625, 0.0979], ["O", 0.4067, 0.8766, 0.106], ["O", 0.0716, 0.383, 0.1697], ["O", 0.1712, 0.8097, 0.8966], ["O", 0.4148, 0.7578, 0.7867], ["O", 0.894, 0.5142, 0.5656], ["O", 0.919, 0.7225, 0.6607], ["O", 0.3409, 0.3737, 0.6066], ["O", 0.807, 0.4709, 0.9099], ["Hf", 0.0731, 0.9497, 0.8201], ["Hf", 0.5811, 0.7047, 0.7522], ["O", 0.9105, 0.9737, 0.9317], ["O", 0.5274, 0.3408, 0.9188], ["O", 0.8735, 0.7076, 0.91], ["Hf", 0.7634, 0.8493, 0.953], ["O", 0.1444, 0.4747, 0.5382], ["Hf", 0.647, 0.0729, 0.1737], ["Hf", 0.7612, 0.81, 0.2838], ["O", 0.6123, 0.3561, 0.646], ["Hf", 0.9046, 0.2909, 0.1773], ["O", 0.5881, 0.5629, 0.0693], ["O", 0.6021, 0.7728, 0.9284], ["O", 0.7666, 0.398, 0.1554], ["O", 0.723, 0.836, 0.7488], ["Hf", 0.4382, 0.4952, 0.9781], ["O", 0.2105, 0.2768, 0.7491], ["O", 0.9174, 0.8729, 0.2065], ["O", 0.7304, 0.5788, 0.7307], ["Ta", 0.8368, 0.1398, 0.9214], ["O", 0.7438, 0.0278, 0.5777]]}, "structure_after_r2scan": {"lattice_angstrom": [[11.26, 0.271, -0.042], [0.271, 11.289, -0.205], [-0.042, -0.205, 10.918]], "sites_fractional": [["O", 0.2771, 0.1766, 0.2283], ["O", 0.7012, 0.039, 0.9061], ["Hf", 0.2143, 0.9234, 0.506], ["Hf", 0.0305, 0.6285, 0.5477], ["O", 0.5668, 0.7723, 0.2888], ["O", 0.005, 0.5971, 0.3583], ["O", 0.1869, 0.9201, 0.6932], ["O", 0.5183, 0.1366, 0.071], ["Ta", 0.4683, 0.7662, 0.4468], ["Hf", 0.3586, 0.0096, 0.228], ["O", 0.5351, 0.9211, 0.4949], ["Ta", 0.0321, 0.9662, 0.2359], ["O", 0.7856, 0.626, 0.2878], ["Hf", 0.9037, 0.5917, 0.8032], ["O", 0.6628, 0.2098, 0.3708], ["O", 0.4421, 0.1324, 0.7843], ["Hf", 0.2522, 0.7898, 0.0489], ["O", 0.6747, 0.4527, 0.418], ["O", 0.736, 0.7342, 0.1007], ["O", 0.1709, 0.6814, 0.1577], ["Ta", 0.0929, 0.2487, 0.8762], ["O", 0.0479, 0.4133, 0.8073], ["O", 0.959, 0.2581, 0.9995], ["Hf", 0.2525, 0.7451, 0.7123], ["Ta", 0.6191, 0.0512, 0.4686], ["O", 0.3293, 0.8956, 0.3548], ["Hf", 0.6701, 0.4262, 0.8026], ["O", 0.2286, 0.4631, 0.3035], ["O", 0.3783, 0.4017, 0.114], ["O", 0.1619, 0.0908, 0.8932], ["O", 0.9591, 0.5719, 0.1063], ["O", 0.0716, 0.9555, 0.3961], ["Hf", 0.5424, 0.7484, 0.0961], ["Ta", 0.8231, 0.8674, 0.6228], ["Ta", 0.3092, 0.4928, 0.4688], ["O", 0.2944, 0.4877, 0.8588], ["O", 0.9512, 0.9456, 0.681], ["Hf", 0.5631, 0.1701, 0.9031], ["O", 0.3498, 0.8121, 0.5666], ["O", 0.4397, 0.3887, 0.4069], ["Ta", 0.5839, 0.3301, 0.4725], ["Ta", 0.2485, 0.3262, 0.1681], ["Hf", 0.352, 0.1926, 0.643], ["Ta", 0.0828, 0.5582, 0.2142], ["O", 0.3777, 0.6275, 0.4034], ["O", 0.731, 0.2461, 0.8471], ["O", 0.7238, 0.9915, 0.3374], ["O", 0.6719, 0.9301, 0.1201], ["O", 0.1381, 0.7558, 0.5311], ["O", 0.9236, 0.348, 0.3605], ["O", 0.1019, 0.6094, 0.731], ["O", 0.3087, 0.5817, 0.6295], ["O", 0.5099, 0.1804, 0.5389], ["O", 0.2679, 0.0872, 0.5368], ["Ta", 0.8309, 0.4898, 0.385], ["Hf", 0.7755, 0.5556, 0.0915], ["O", 0.1998, 0.2924, 0.0052], ["O", 0.5049, 0.0593, 0.3026], ["Ta", 0.2031, 0.4529, 0.7212], ["O", 0.3862, 0.6664, 0.0392], ["O", 0.9853, 0.1219, 0.2253], ["O", 0.8188, 0.8105, 0.4584], ["O", 0.9644, 0.1498, 0.8011], ["O", 0.5338, 0.5494, 0.824], ["O", 0.5645, 0.6975, 0.564], ["O", 0.1765, 0.9372, 0.1479], ["O", 0.7834, 0.1735, 0.1019], ["O", 0.4016, 0.8843, 0.0985], ["O", 0.0759, 0.3818, 0.1757], ["O", 0.1646, 0.8121, 0.8929], ["O", 0.4066, 0.7543, 0.7881], ["O", 0.8834, 0.5214, 0.5421], ["O", 0.9118, 0.7157, 0.6652], ["O", 0.3334, 0.3694, 0.6046], ["O", 0.8073, 0.4796, 0.9216], ["Hf", 0.067, 0.9633, 0.8242], ["Hf", 0.5776, 0.7055, 0.7539], ["O", 0.9156, 0.9762, 0.9484], ["O", 0.5406, 0.3494, 0.9143], ["O", 0.8788, 0.724, 0.9138], ["Hf", 0.7582, 0.8603, 0.9545], ["O", 0.1434, 0.476, 0.535], ["Hf", 0.6472, 0.0934, 0.1907], ["Hf", 0.7571, 0.8127, 0.28], ["O", 0.6289, 0.3606, 0.6357], ["Hf", 0.9175, 0.285, 0.1855], ["O", 0.5894, 0.5664, 0.0728], ["O", 0.5969, 0.7857, 0.9278], ["O", 0.7872, 0.4117, 0.1892], ["O", 0.7155, 0.8347, 0.75], ["Hf", 0.4415, 0.4972, 0.976], ["O", 0.2069, 0.2713, 0.7423], ["O", 0.9138, 0.8616, 0.2053], ["O", 0.7345, 0.5815, 0.7368], ["Ta", 0.8425, 0.1409, 0.9263], ["O", 0.7327, 0.0213, 0.5892]]}, "run_times": ["r²SCAN and HSE06 on the channel's crystal in our DFT code (4 atoms): 11 s on 16 vCPUs (Intel Xeon).", "melt, quench and vibrations of the glass with PET-MAD, 6 runs (96 atoms): 2,324 to 2,488 s each on 4 vCPUs (AMD EPYC).", "r²SCAN relaxation of the glass in our DFT code, 6 runs (96 atoms): 133 to 468 s each on 16 vCPUs (AMD EPYC, Intel Xeon).", "levels of the glass in our DFT code, once with HSE06 and twice with dielectric-dependent PBE0, 6 runs (96 atoms): 323 to 641 s each on 16 vCPUs (AMD EPYC, Intel Xeon).", "melt and quench of the insulator on the channel with PET-MAD, 10 runs (273 atoms): 571 to 1,569 s each on 16 vCPUs (AMD EPYC, Intel Xeon).", "r²SCAN relaxation of the stack in our DFT code, 10 runs (363 atoms): 396 to 597 s each on 16 vCPUs (AMD EPYC, Intel Xeon)."]}